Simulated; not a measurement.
{"property": "adsorption energy", "adsorbate": "HexSH", "adsorbate_name": "hexanethiol", "adsorbate_formula": "C6H14S", "surface": "bare Mo(110)", "series": ["Adsorption of H2S and the thiols, RSH, on bare Mo(110), changing the group R", "Adsorption of HexSH on the close-packed faces of bare metals, changing the metal", "Adsorption of HexSH on the metals, nitrides and oxides that meet in selective deposition, changing the surface"], "definition": "The energy of the slab with one adsorbate, less those of the relaxed clean slab and the free adsorbate, so that a negative one means binding. It has no zero-point, thermal or spin–orbit term.", "method": "Plane-wave PAW DFT, with a dipole correction and Gaussian smearing of 0.2 eV, extrapolated to none. r²SCAN+rVV10 relaxed the slabs at a cutoff of 570 eV with a Γ-centred 3×3 mesh. rev-vdW-DF2 and vdW-DF2 each relaxed the lowest structure and its references again, with no search of its own (so a looser form may be lower in it) and with the slab scaled to its own lattice, at 510 eV (570 for vdW-DF2). The free adsorbate is in a box, at Γ with 0.01 eV of smearing, relaxed from a conformer that the learned potential OrbMol chose. The DFT code's cutoffs are the middle of a smooth edge, and its single points have its search for lower electronic states. The slab's runs have no spin.", "slab": "The slab was cut from the bulk crystal, with 4 atomic layers. The lowest 2 are held at the bulk's places. Its cell has 64 Mo, and one adsorbate on one side, which is 0.89 per nm².", "search": "The learned potential PET-MAD with D3 and another learned potential proposed poses from 240 starts and 48 further moves. DFT took a few steps in 13 trials, and went on to relax 5. The search was for the whole molecule, and didn't look for its reactions, whose products may lie much lower. Starts were put in contact, so a barrier may lie between the gas and a structure here.", "known_errors": "Against 16 measured energies of NH₃ and small organic molecules on Cu, Ag, Au and Pt, r²SCAN+rVV10 failed our check. It missed them by 0.22 eV on average (31% of their mean), always binding too strongly, and changes between like cases by 0.22 eV (42%). The other methods' errors in the energies were 11% in rev-vdW-DF2, 34% in vdW-DF2 and 55% in RPBE (4 cases). Against the RPA on its own structures, on Cu, Ru, Mo and TiN, r²SCAN+rVV10 bound molecules more strongly by 0.42 eV on average (44%, in 38 cases), and atoms and radicals by 0.45 eV (12%, in 17). rev-vdW-DF2 did so by 21% and 13%. In 70 random cases, two searches that were at least as thorough as this one differed by over 0.05 eV in five (by up to 1.2 eV, or about 50%), and in a sixth only one of them found a minimum with the molecule whole. So a lower structure is missed in a few per cent or more. In 25 cases, 1.3 to 2 times the area moved the energy by 0.02 eV on average (1%), and 0.19 at most. On ten metallic faces two more held layers moved CO's and O's energies by 0.06 eV on average (2%), and by 0.13 at most.", "adsorption_energy_eV": {"r²SCAN+rVV10": -2.25, "rev-vdW-DF2": -2.01, "vdW-DF2": -1.26}, "agreement": "The 3 functionals agree on the sign. They span 0.99 eV, or 44% of r²SCAN+rVV10's value.", "lower_product_from_another_start": {"about": "So in r²SCAN+rVV10 the whole adsorbate is at best metastable. The barrier to this wasn't calculated and may be high, and other products may lie lower.", "binding": "It is split into C6H13S (bonded to the surface's Mo) and H (bonded to the surface's Mo). Within the adsorbate 1 S–H bond opened.", "energy_from_the_same_zero_eV": {"r²SCAN+rVV10": -4.07, "rev-vdW-DF2": -3.68, "vdW-DF2": -2.77}}, "log10_of_the_desorption_rate_per_s": {"about": "Only an estimate, which takes the binding energy for the barrier. Its prefactor of 1e16 per second is assumed, and could be off by two or three powers of ten. Each 0.1 eV of error in the energy is about another, and r²SCAN+rVV10 mostly binds too strongly, so the true rate is probably higher, and may lie outside the range. A reaction may come first.", "150 °C": {"r²SCAN+rVV10": -11, "range_over_the_functionals": [-11, 1]}, "300 °C": {"r²SCAN+rVV10": -4, "range_over_the_functionals": [-4, 5]}}, "in_r²SCAN+rVV10": {"geometry": {"about": "A bond here is a distance within 0.4 Å of the sum of two covalent radii, or 0.3 Å with H.", "binding": "Its S is bonded to 2 Mo of the surface.", "bonds_to_the_surface": {"adsorbate S (which had bonds to 1 C and 1 H) to surface Mo": {"ang": [2.43, 2.44], "bond_index_ICOBI": [0.44, 0.43]}}, "height_of_its_lowest_S_over_the_outermost_Mo_ang": 2.05, "its_most_changed_bonds_free_and_adsorbed_ang": {"S–C": [[1.823, 1.848]], "S–H": [[1.343, 1.364]], "C–H": [[1.095, 1.115], [1.095, 1.107], [1.091, 1.096], [1.091, 1.094]]}, "angles_free_and_adsorbed_deg": {"at its bonded S": [[96.6], [94.3]]}, "largest_move_in_the_slab_but_for_H_ang": {"Mo": 0.1}, "shortest_distance_to_its_periodic_images_ang": 3.46}, "parts_of_the_energy_eV": {"straining_the_slab": 0.1, "straining_the_adsorbate": 0.07, "between_its_periodic_images_without_the_slab": -0.02, "joining_the_two_in_those_shapes": -2.4}, "rVV10's_term_within_the_whole_eV": -0.68, "bader_charges_e": {"net_on_the_adsorbate's_atoms": -0.29, "at_its_closest_bonds_before_and_after": {"adsorbate S (which had bonds to 1 C and 1 H)": [0.0, -0.26], "surface Mo": [-0.07, 0.12]}}, "dipole_of_the_free_adsorbate_debye": 1.62, "work_function_clean_and_covered_eV": [4.74, 3.52], "d_band_centre_of_the_clean_site_from_the_fermi_level_eV": {"Mo": -0.22}, "structure": {"about": "In Å, from the slab's nearest atom, with z along the outward normal.", "cell_ang": [[10.891, 0.0, 0.0], [-3.63, 10.268, 0.0], [0.0, 0.0, 31.0]], "adsorbate": ["C -0.18 1.32 3.87", "C 0.02 -0.07 3.31", "C 1.07 -0.89 4.05", "C 1.30 -2.26 3.43", "C 2.35 -3.09 4.15", "C 2.81 -4.31 3.35", "S 4.03 -3.87 2.03", "H -0.93 1.87 3.29", "H 0.75 1.90 3.82", "H -0.51 1.29 4.91", "H 0.38 0.02 2.26", "H -0.93 -0.62 3.26", "H 2.01 -0.34 4.06", "H 0.76 -1.01 5.10", "H 1.63 -2.10 2.39", "H 0.36 -2.82 3.37", "H 1.96 -3.44 5.11", "H 3.22 -2.47 4.39", "H 3.32 -5.06 3.96", "H 1.98 -4.79 2.82", "H 5.01 -3.53 2.92"], "nearest_atoms_of_the_slab": ["Mo 0.00 0.00 0.00", "Mo 4.59 -5.17 0.06", "Mo 3.59 -2.55 0.03", "Mo 0.89 -2.57 -0.02", "Mo 1.79 -5.16 -0.06", "Mo 2.74 0.00 -0.04", "Mo -0.90 2.56 -0.03", "Mo 6.38 -2.56 -0.05", "Mo 1.82 2.57 -0.02", "Mo -2.73 0.00 -0.02"]}}, "as_the_other_functionals_relaxed_it": {"rev-vdW-DF2": {"lattice_longer_by_percent": 0.1, "bond_from_its_S_to_Mo_ang": 2.44}, "vdW-DF2": {"lattice_longer_by_percent": 2.7, "bond_from_its_S_to_Mo_ang": 2.55}}, "orbital_levels_from_the_vacuum_eV": {"about": "An empty level within 1.2 eV of the vacuum is left out.", "r²SCAN+rVV10": {"free_adsorbate": {"highest_filled": -5.74}}}, "runs_below": "They are those on the slab with its adsorbate, and any that ran out of memory. The references' had like inputs, and are left out with their warnings. The first steps were stopped after six on purpose, which the DFT code can call a failure.", "run_times": ["run in the DFT code that needed more memory, 3 runs: 40 to 161 s each on 8 vCPUs (AMD EPYC).", "relaxations with a learned potential, and not DFT (85 atoms): 32 s on one shared H100.", "search for poses with the learned potential PET-MAD-S 1.6.0 and D3 (85 atoms): 896 s on 16 vCPUs (AMD EPYC).", "r²SCAN+rVV10 first steps from several poses in the DFT code, 4 runs (85 atoms): 1,712 to 2,663 s each on 8 vCPUs (AMD EPYC, Intel Xeon).", "r²SCAN+rVV10 relaxation, 5 runs (85 atoms): 1,609 to 2,490 s each on 8 vCPUs (AMD EPYC).", "r²SCAN+rVV10 single point, 4 runs (85 atoms): 200 to 518 s each on 16 vCPUs (AMD EPYC).", "rev-vdW-DF2 relaxation, 2 runs (85 atoms): 711 to 793 s each on 8 vCPUs (AMD EPYC).", "rev-vdW-DF2 single point, 2 runs (85 atoms): 108 to 213 s each on 16 vCPUs (AMD EPYC, Intel Xeon).", "vdW-DF2 relaxation, 2 runs (85 atoms): 1,045 to 1,154 s each on 16 vCPUs (AMD EPYC).", "vdW-DF2 single point, 2 runs (85 atoms): 119 to 121 s each on 16 vCPUs (AMD EPYC, Intel Xeon)."]}